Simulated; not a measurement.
{"film": "organosilicate glass (SiCOH) with one methyl group to three Si", "guest": "Mn", "method": "Plane-wave PAW DFT in our DFT code, at Γ, in fixed periodic cells with one added atom of the guest. Many starts were proposed by a learned potential, and r²SCAN found every structure here, with a cutoff of 330 eV, coarse grids and a held total spin. Energies are single points at those structures, with a free spin and the program's search for lower electronic states, in r²SCAN, r²SCAN+rVV10 and PBEsol at 570 eV, and in HSE06 and DD-PBE0 at 510 eV. (The cutoffs are smooth, and the program's warnings quote their upper ends, 10% higher.) Another method may prefer another site, spin or path than r²SCAN's. DD-PBE0 is PBE0 with 1/ε∞ of exact exchange, here 0.48. A full shell with a wide gap was tested for a magnetic state only in r²SCAN. There is no spin–orbit coupling, and no thermal or zero-point term. A cell's highest filled and lowest empty Kohn–Sham levels are given where they lie at the guest, shifted for its images, which can put them outside the gap.", "cells": "The film is modelled by 5 periodic cells, with no surface, which were chosen from 12 for a low energy and a wide gap. Each was built from chosen groups, with no dangling bond, by Wooten, Winer and Weaire's bond switching on our own rough springs, at a chosen 1.72 g/cm³, so its chemistry is assumed, and a deposited film has more defects. The learned potential PET-MAD-S 1.6 then relaxed each, with or without a brief anneal, and kept whichever of 60 or more local disturbances lowered it, and r²SCAN+rVV10 relaxed it to zero stress. This record uses 3 of them.", "check_against_measurements": "We found no measured energy of solution or charge level to check these against. Ten ions' bonds in silica, two silicate glasses and As₂Se₃ were a mean of 3.7% from those in X-ray absorption, and mostly too long, which missed our mark of 3%. The measured ions have compensating charges nearby, which these lack, and six are in a glass of another composition.", "known_errors": "Cells scatter by a median 0.14 eV, and in 10 trials another seed's first search moved the stablest energy by a mean of 0.15 eV (each about 6% of a typical one), and at worst by 0.65 eV. In cells four times as large, 9 energies at charge +1 moved by a mean of 0.02 eV (about 1%), 16 at +2 by 0.10 eV (2%), and 10 at higher charges by 0.25 eV (5%), and at worst by 0.53 eV. About a tenth of charged sites have a potential that is centred away from the guest, and can be further off. VASP's r²SCAN, at the same structures, differed from 21 energies of solution by a mean of 0.04 eV (1.5%). A search twice as hard found a site over 0.1 eV lower for 16 of 81 charges, and ended that much higher for 3. Real films have rarer and deeper sites, and other defects, than a few small cells do, and their density may differ.", "film_alone": {"atoms_in_a_cell": {"Si": 30, "C": 10, "O": 55, "H": 30}, "density_g_per_cm3": 1.79, "r²SCAN_permittivity_at_Γ_as_a_median_of_three_cells": {"static": 3.27, "optical": 2.07}, "gap_at_Γ_eV": {"r²SCAN": 6.36, "r²SCAN+rVV10": 6.22, "PBEsol": 5.68, "HSE06": 7.25, "DD-PBE0": 10.12}}, "definitions": "An energy of solution is that of moving one atom from its own crystal (Mn started in its antiferromagnetic tetragonal (γ) form, which in r²SCAN and r²SCAN+rVV10 slides to bcc, relaxed in each semilocal method on a dense mesh), or from the vacuum, to the lowest site found in a cell. Any electrons go to or from the middle of that method's gap. A real contact sets another Fermi level, and each eV higher adds the charge × 1 eV, so a negative energy needn't mean that the metal dissolves. A charge is the whole cell's, and needn't be the guest's oxidation state. Its images are corrected by Kumagai and Oba's scheme. Charges from 0 to +2 were tried. A learned potential relaxed over 100 starts in a cell, in its voids and its bonds, and at each charge r²SCAN relaxed the lowest few and some others. The guest replaces no atom, so a slow reaction with the film could end lower. A charge has values only if r²SCAN leaves no loose electron, hole or spin in the film in at least half of the cells, though the film's own bonds may take up or give a pair of electrons. A level under 0 or over the gap lies in a band. Two of the film's atoms count as bonded up to 0.33 Å over their covalent radii's sum, unless both are Si, Ge, B or P and they share two or more N, O or C neighbours. A bond is listed as broken or made only if their distance also changes by over 0.5 Å, and a metal's contacts with metals, Si or Ge aren't listed.", "stablest_charge_at_mid-gap": {"r²SCAN": "0", "r²SCAN+rVV10": "+1", "PBEsol": "0", "HSE06": "+2", "DD-PBE0": "+2"}, "its_mean_energy_of_solution_eV": {"from_its_crystal": {"r²SCAN": 2.12, "r²SCAN+rVV10": 2.09, "PBEsol": 3.29}, "from_the_free_atom": {"r²SCAN": -1.1, "r²SCAN+rVV10": -1.36, "PBEsol": -1.27, "HSE06": -0.84, "DD-PBE0": -1.57}}, "references'_moments_μB": {"the_free_atom": 5.0, "an_atom_of_its_crystal": {"r²SCAN": 3.7, "r²SCAN+rVV10": 3.7, "PBEsol": 0.9}}, "mean_charge_levels_over_the_valence_edge_eV": {"r²SCAN": {"+2/+1": 2.85, "+1/0": 3.11}, "r²SCAN+rVV10": {"+2/+1": 2.86, "+1/0": 3.16}, "PBEsol": {"+2/0": 2.67}, "HSE06": {"+2/+1": 3.63, "+1/0": 3.8}, "DD-PBE0": {"+2/+1": 5.41, "+1/0": 5.76}}, "methods_agree_on": {"the_stablest_charge": false, "the_sign_from_its_crystal": true, "the_sign_from_the_free_atom": true}, "by_charge": {"0": {"mean_from_its_crystal_eV": {"r²SCAN": 2.12, "r²SCAN+rVV10": 2.14, "PBEsol": 3.29}, "mean_from_the_free_atom_eV": {"r²SCAN": -1.1, "r²SCAN+rVV10": -1.31, "PBEsol": -1.27, "HSE06": -0.66, "DD-PBE0": -0.53}, "r²SCAN_lowest_sites": {"cell 1": {"from_its_crystal_eV": 2.16, "film's_bonds_changed": {"broken": {"Si–O": 1}}, "neighbours_Å": "O 1.90, O 2.32, Si 2.50, O 2.54", "guest's_Bader_charge_e": 1.11, "cell's_moment_μB": 5.0, "guest's_Hirshfeld_moment_μB": 4.66, "highest_filled_level": {"over_the_film's_valence_edge_eV": 2.72, "share_on_the_guest": 0.41}, "lowest_empty_level": {"over_the_film's_valence_edge_eV": 5.5, "share_on_the_guest": 0.82}, "atoms_within_3.6_Å_of_the_guest_xyz": "O 0.72 1.70 0.45; O -1.60 1.06 -1.31; Si 0.91 -2.18 0.81; O -2.03 1.00 1.17; Si -2.40 1.87 -0.15; O -0.56 -0.50 -2.98; Si 0.94 2.37 1.88; Si -1.30 0.95 -2.93; Si -1.62 1.03 2.76; O 2.04 -2.75 -0.28; O 1.84 -1.94 2.17; O -0.28 1.89 2.92; O -1.38 -0.52 3.18"}, "cell 2": {"from_its_crystal_eV": 2.33, "film's_bonds_changed": {"broken": {"C–H": 1}}, "neighbours_Å": "H 1.68, C 2.10, O 2.27", "guest's_Bader_charge_e": 1.18, "cell's_moment_μB": 5.0, "guest's_Hirshfeld_moment_μB": 4.75, "highest_filled_level": {"over_the_film's_valence_edge_eV": 2.09, "share_on_the_guest": 0.22}, "lowest_empty_level": {"over_the_film's_valence_edge_eV": 5.36, "share_on_the_guest": 0.79}, "atoms_within_3.6_Å_of_the_guest_xyz": "H 0.40 0.92 1.34; C -1.07 -0.31 -1.78; O 1.25 -1.89 0.04; H -0.62 0.35 -2.54; H -2.11 0.02 -1.65; H -0.19 3.01 0.18; O 0.00 -2.17 2.30; H -1.83 0.31 2.64; Si -0.98 -2.01 -2.36; H -0.91 2.81 -1.43; Si 1.31 -2.63 1.53; Si 1.81 -2.48 -1.42; O 0.58 -2.54 -2.41; O -2.37 -2.38 1.16"}, "cell 3": {"from_its_crystal_eV": 1.89, "film's_bonds_changed": {"broken": {"Si–O": 1, "C–H": 1}, "made": {"Si–C": 1}}, "neighbours_Å": "H 1.66, O 1.88, O 2.36", "guest's_Bader_charge_e": 1.3, "cell's_moment_μB": 5.0, "guest's_Hirshfeld_moment_μB": 4.74, "highest_filled_level": {"over_the_film's_valence_edge_eV": 2.18, "share_on_the_guest": 0.56}, "lowest_empty_level": {"over_the_film's_valence_edge_eV": 5.89, "share_on_the_guest": 0.72}, "atoms_within_3.6_Å_of_the_guest_xyz": "H 1.23 0.18 1.10; O -1.08 0.25 -1.52; O -0.82 -2.19 0.30; O -2.34 -0.35 1.27; O 0.93 -2.50 -1.51; Si -2.19 -1.99 1.17; Si -2.27 -0.12 -2.47; Si 0.08 -3.34 -0.44; H -0.76 2.61 -2.24"}}}, "+1": {"mean_from_its_crystal_eV": {"r²SCAN": 2.2, "r²SCAN+rVV10": 2.09, "PBEsol": 3.59}, "mean_from_the_free_atom_eV": {"r²SCAN": -1.03, "r²SCAN+rVV10": -1.36, "PBEsol": -0.96, "HSE06": -0.83, "DD-PBE0": -1.22}, "r²SCAN_lowest_sites": {"cell 1": {"from_its_crystal_eV": 2.09, "charge_correction_in_that_eV": 0.48, "film's_bonds_changed": "none", "neighbours_Å": "O 2.20, O 2.26, O 2.36", "guest's_Bader_charge_e": 0.93, "cell's_moment_μB": 6.0, "guest's_Hirshfeld_moment_μB": 5.42, "highest_filled_level": {"over_the_film's_valence_edge_eV": 2.26, "share_on_the_guest": 0.57}, "lowest_empty_level": {"over_the_film's_valence_edge_eV": 3.94, "share_on_the_guest": 0.89}, "atoms_within_3.6_Å_of_the_guest_xyz": "O -0.59 1.21 -1.75; O 2.15 -0.66 -0.12; O 0.12 -1.16 -2.05; O 1.96 1.74 -0.61; Si -0.55 0.05 -2.92; H -1.35 -2.18 1.61; Si 3.07 0.69 -0.09; O 1.46 -0.42 2.86; Si 2.44 -2.28 0.04; O 1.25 -3.03 -0.73; H -1.74 2.91 0.57; Si 0.24 -2.82 -2.00; Si -0.98 2.84 -1.75; H -3.24 0.35 1.24; O 0.29 1.94 2.91"}, "cell 2": {"from_its_crystal_eV": 2.17, "charge_correction_in_that_eV": 0.48, "film's_bonds_changed": "none", "neighbours_Å": "O 2.20, O 2.41, O 2.52", "guest's_Bader_charge_e": 0.92, "cell's_moment_μB": 6.0, "guest's_Hirshfeld_moment_μB": 5.56, "highest_filled_level": {"over_the_film's_valence_edge_eV": 1.74, "share_on_the_guest": 0.65}, "lowest_empty_level": {"over_the_film's_valence_edge_eV": 3.59, "share_on_the_guest": 0.91}, "atoms_within_3.6_Å_of_the_guest_xyz": "O -0.50 1.00 1.89; O 1.19 1.66 -1.29; O 1.39 -0.64 2.00; Si 0.75 0.56 2.92; O 1.26 -0.32 -3.03; H 2.76 -1.73 -0.56; H 1.55 -2.92 -0.05; Si 2.05 0.98 -2.55; Si -1.85 1.88 2.29; C 2.52 -2.49 0.19"}, "cell 3": {"from_its_crystal_eV": 2.32, "charge_correction_in_that_eV": 0.52, "film's_bonds_changed": "none", "neighbours_Å": "O 2.25, O 2.28, O 2.56", "guest's_Bader_charge_e": 0.92, "cell's_moment_μB": 6.0, "guest's_Hirshfeld_moment_μB": 5.54, "highest_filled_level": {"over_the_film's_valence_edge_eV": 1.9, "share_on_the_guest": 0.64}, "lowest_empty_level": {"over_the_film's_valence_edge_eV": 3.65, "share_on_the_guest": 0.92}, "atoms_within_3.6_Å_of_the_guest_xyz": "O -2.21 -0.39 0.26; O 0.26 -2.26 0.14; O 1.62 -1.17 -1.61; Si 1.79 -2.35 -0.48; O -1.34 -1.99 2.10; H 0.32 3.12 -0.82; H -0.55 2.39 -2.18; H -1.44 2.88 -0.73; Si -2.63 -1.10 1.70; H 2.11 1.82 -1.85; O -2.35 -0.53 -2.34; Si -3.19 -0.07 -1.05; O 2.83 -1.75 0.63; Si -0.51 -3.14 1.31; C -0.61 3.14 -1.39"}}}, "+2": {"mean_from_its_crystal_eV": {"r²SCAN": 2.53, "r²SCAN+rVV10": 2.34, "PBEsol": 3.63}, "mean_from_the_free_atom_eV": {"r²SCAN": -0.7, "r²SCAN+rVV10": -1.11, "PBEsol": -0.92, "HSE06": -0.84, "DD-PBE0": -1.57}, "r²SCAN_lowest_sites": {"cell 1": {"from_its_crystal_eV": 2.61, "charge_correction_in_that_eV": 1.9, "film's_bonds_changed": "none", "neighbours_Å": "O 2.16, O 2.19, O 2.21, O 2.26, O 2.28", "guest's_Bader_charge_e": 1.56, "cell's_moment_μB": 5.0, "guest's_Hirshfeld_moment_μB": 4.62, "lowest_empty_level": {"over_the_film's_valence_edge_eV": 2.33, "share_on_the_guest": 0.87}, "atoms_within_3.6_Å_of_the_guest_xyz": "O 1.84 0.34 1.07; O -1.67 -1.37 -0.42; O -0.99 1.46 1.33; O 0.55 0.13 -2.18; O -0.52 1.95 -1.05; H 0.36 -2.48 0.51; Si -1.38 2.59 0.17; Si 2.44 -1.24 1.27; C 1.10 -2.49 1.31; O -1.64 -1.42 2.12; Si 0.01 1.66 -2.59; Si -2.68 -1.60 0.91; Si -2.07 -1.61 -2.03; Si 0.75 -1.33 -2.98; Si -0.38 1.69 2.87; Si 2.31 1.90 1.68; O -0.13 0.21 3.46; H 0.59 -2.58 2.26; O 1.80 -2.15 -2.07; O -0.71 -2.04 -2.79"}, "cell 2": {"from_its_crystal_eV": 2.29, "charge_correction_in_that_eV": 1.88, "film's_bonds_changed": "none", "neighbours_Å": "O 2.17, O 2.18, O 2.20, O 2.21, O 2.27", "guest's_Bader_charge_e": 1.57, "cell's_moment_μB": 5.0, "guest's_Hirshfeld_moment_μB": 4.63, "highest_filled_level": {"over_the_film's_valence_edge_eV": -1.7, "share_on_the_guest": 0.62}, "lowest_empty_level": {"over_the_film's_valence_edge_eV": 2.33, "share_on_the_guest": 0.88}, "atoms_within_3.6_Å_of_the_guest_xyz": "O 1.59 0.40 -1.42; O -1.64 -1.22 0.74; O 0.43 0.80 2.00; O 1.19 -1.81 -0.45; O -1.33 -0.73 -1.68; O -1.20 2.33 0.84; Si -2.57 -1.19 -0.67; Si 2.47 -1.03 -1.19; Si 0.01 2.42 1.91; Si -1.15 -2.35 1.91; Si 1.25 1.36 -2.75; O -0.34 -1.47 3.01; Si 0.40 -0.11 3.42; O -0.09 0.74 -3.40; Si -0.94 -0.63 -3.30; Si 0.84 -3.41 -0.12; O -0.09 -3.34 1.20"}, "cell 3": {"from_its_crystal_eV": 2.67, "charge_correction_in_that_eV": 1.93, "film's_bonds_changed": "none", "neighbours_Å": "O 2.14, O 2.14, O 2.17, O 2.18, O 2.32", "guest's_Bader_charge_e": 1.56, "cell's_moment_μB": 5.0, "guest's_Hirshfeld_moment_μB": 4.62, "lowest_empty_level": {"over_the_film's_valence_edge_eV": 2.14, "share_on_the_guest": 0.88}, "atoms_within_3.6_Å_of_the_guest_xyz": "O 1.46 -0.60 -1.45; O 0.17 -1.18 1.78; O -1.52 1.20 -0.99; O 0.95 1.96 0.12; O -0.62 1.19 1.89; Si -0.91 -0.25 2.67; Si 0.51 2.37 1.66; Si -0.92 1.51 -2.54; O -0.40 0.08 -3.11; Si 2.96 0.14 -1.11; O 3.19 -0.02 0.47; Si 0.91 -0.87 -3.04; O -2.36 -0.75 2.17; Si 1.55 2.65 -1.27; O 0.36 2.47 -2.35; Si -2.81 2.06 -0.24; Si 1.14 -2.53 2.15"}}}}, "doubts": ["The cells are too small for a higher charge, which may be stabler.", "Some of these results are doubtful; see the notes after them."], "notes_on_the_results": {"doubts": ["No lower charge than the stablest was tried."]}, "run_times": ["the guest's starting places, by geometry alone, 3 runs: 11 to 12 s each on 4 vCPUs (AMD EPYC 9755).", "relaxations with a learned potential, and not DFT, 18 runs (126 atoms): 3 to 22 s each on one shared H100.", "relaxations at each charge, in r²SCAN at the searches' cutoff, in our DFT code, 3 runs (126 atoms): 184 to 243 s each on one H100.", "single points in r²SCAN, then r²SCAN+rVV10, then PBEsol, with the search for lower states, in our DFT code, 12 runs (125 to 126 atoms): 50 to 308 s each on 8 vCPUs (AMD EPYC, AMD EPYC 9755, Intel Xeon).", "single points in HSE06, then DD-PBE0, with the search for lower states, in our DFT code, 3 runs (125 atoms): 14 to 23 s each on one H200.", "single points in HSE06, then DD-PBE0, with the search for lower states, in our DFT code, 9 runs (126 atoms): 29 to 39 s each on one H100.", "relaxations of the film with the guest taken out, in r²SCAN at the searches' cutoff, in our DFT code, 3 runs (125 atoms): 241 to 435 s each on 4 vCPUs (AMD EPYC 9755).", "relaxations at each charge, in r²SCAN at the searches' cutoff, in our DFT code (126 atoms): 1,062 s on 4 vCPUs (AMD EPYC 9755).", "single points in r²SCAN, with the search for lower states, in our DFT code (125 atoms): 57 s on 8 vCPUs (AMD EPYC 9755).", "the free atom in r²SCAN, in our DFT code (1 atoms): 28 s on 8 vCPUs (AMD EPYC).", "the free atom in r²SCAN+rVV10, in our DFT code (1 atoms): 37 s on 8 vCPUs (AMD EPYC).", "the free atom in PBEsol, in our DFT code (1 atoms): 21 s on 8 vCPUs (AMD EPYC).", "the free atom in HSE06, in our DFT code (1 atoms): 31 s on 8 vCPUs (AMD EPYC).", "the free atom in DD-PBE0, in our DFT code (1 atoms): 67 s on 8 vCPUs (AMD EPYC 9755).", "the guest's own crystal, relaxed in r²SCAN, in our DFT code (2 atoms): 22 s on 8 vCPUs (AMD EPYC).", "the guest's own crystal, relaxed in r²SCAN+rVV10, in our DFT code (2 atoms): 30 s on 8 vCPUs (AMD EPYC).", "the guest's own crystal, relaxed in PBEsol, in our DFT code (2 atoms): 14 s on 8 vCPUs (AMD EPYC)."]}